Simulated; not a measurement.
{"property": "capture of carriers at a defect's level", "host": "Hf₀.₅Zr₀.₅O₂ in hafnia's polar orthorhombic form, with Hf and Zr in alternate (001) planes", "formula": "HfZrO4", "space_group": "Pc", "defect": "Ga on a site of Hf next to Y on a site of Zr", "symbol": "Ga_Hf–Y_Zr", "level": "(0/-1)", "method": "Every value is calculated by DFT, and not measured, in our plane-wave PAW DFT code. Each is under its method's name: the screened hybrid HSE06; DD-r²SCAN, which is r²SCAN with a share of 1/ε∞ = 0.205 of unscreened exact exchange; the middle-range hybrid HISS; or plain r²SCAN, whose gap is too narrow. The cell has 144 sites, on r²SCAN's lattice, with one mean-value k-point and smooth cutoffs centred on 510 eV (HSE06 and HISS) and 540 eV (DD-r²SCAN and r²SCAN). Each charge's start came from a search of many sites, shapes and spins in r²SCAN and HSE06, on an earlier build. HSE06 relaxed those starts. To find two states that a downhill path joins, one charge's structure is then given the other charge and relaxed. Each method relaxed both states at those spins, and followed each along the line through the minima, with closed shells kept unpolarised. Lower electronic states were searched for at both minima's structures, and not at the other points. The points take a looser SCF tolerance than the default, which moved a test's energy by under 0.2 meV. Where the carrier leaves its orbital on the defect, the difference of the two curves is extended as a straight line. Levels have Kumagai and Oba's correction (Phys. Rev. B 89, 195205), and count from that method's own band edges. The ions beyond the cell are added, as a second vibration that a point charge displaces, to the relaxation energies, Huang–Rhys factors, light, barriers and cross-sections. Cross-sections follow Alkauskas, Yan and Van de Walle (Phys. Rev. B 90, 075202), on each method's anharmonic curves. All take HSE06's electron–phonon coupling with the bands within 26 meV of the edge, uncorrected for the cell's charge, and a point charge's Sommerfeld factor at HSE06's harmonic mean mass. That analysis is by our own code. There is no spin–orbit coupling, dispersion term, vibrational entropy or narrowing of the gap by vibrations.", "lab_check": {"result": "This kind missed most of the marks that were set before it was compared with measurements. Only its levels passed. The figures are HSE06's, mostly for Si, Ge and GaN, and no gate oxide or silicon nitride was checked.", "levels": "Passed in HSE06 and DD-r²SCAN, and missed in the other two. 55 of 57 were found, and missed by 0.13 eV on average (10% of the gap), and by up to 0.67. DD-r²SCAN's missed by 0.13, HISS's by 0.18 and r²SCAN's by 0.28. Differences within a host missed by 0.14 eV, which is 90% of their mean size, though those over 0.2 eV had the right sign in 93% of pairs. The only three in oxides (Ga₂O₃ and ZnO) were all about 0.4 eV too shallow (34 to 71% of their depth). HSE06's gaps of GaN and AlN are 8% too narrow, and the other hybrids' 5 to 16% too wide. Oxides' gaps may be further off.", "relaxation_energies": "Missed. 20 were too large by 0.17 eV on average (53% of the measured mean), as an offset and not a factor, and the other hybrids' were larger still. In GaN about 0.07 eV of that comes from how the measured ones are defined. Changes within a host were good to 28%, and those over 0.1 eV had the right sign in 96% of pairs. Ten phonon energies were 37% too low, largely as they leave out the ions beyond the cell.", "light": "Missed. All 16 energies were too low, by 0.45 eV on average (17%; DD-r²SCAN's missed by 12% and HISS's by 11%) and by up to 1.3 in ZnO, though changes over 0.2 eV within a host all had the right sign. Ten widths in GaN were within 11% on average, but their order was unreliable.", "cross_sections": "Missed badly. 30 of 44 got a value. The 16 that release under three times their relaxation energy were off by a median factor of 10, and by up to 10⁵. The other 14 were off by a median factor of about 6,000, and by up to 10¹⁰ or more, nearly all too low, as were all 7 at attractive centres.", "barriers": "Missed. The cross-sections' own had a value for only 11, which missed by 0.02 eV on average, or as much as their size. Of the 16 classical barriers on the curves, 8 were under 0.1 eV, and the rest were 0.12 to 2.3 eV. So a high barrier or a small cross-section here doesn't show that the real capture is slow."}, "known_error": "A random sample, of 69 levels of 25 defects, was repeated in HSE06 in a cell about twice as large, at one k-point. In gaps over 2 eV the levels moved by 0.3% of the gap on average, the relaxation energies by 1.5% of their mean and the barriers by 5% of theirs. In narrower gaps those were 1.3%, 7% and 27%, the last mostly in a few cases. Cross-sections typically moved under twofold, but at worst by over 10⁵ (in Ge). By the later, fuller set of those repeats, about one in nine distances between the minima, and one in seven Huang–Rhys factors, moved by 10% or more. Searching 26 crossings in all coordinates changed their barriers by about 20% of their mean, and lowered 5 by over 0.1 eV. In a small cell, VASP's HSE06 repeated 172 sums of the two relaxation energies to 0.3% of their mean in the wider gaps, and to 0.5% in the narrower. In one more it ended in another electronic state, and was 55% higher. A barrier that rests on an extended curve is rough. Searching 61 defects again, with three times the random moves, found a lower state at 7 of their 183 stable charges (4%).", "definitions": "Q is the mass-weighted distance along the straight line from the higher charge's minimum (x = 0) to the lower's (x = 1). A charge's relaxation energy is its energy at the other's structure above its own minimum. Its phonon energy is from the cell's curvature along Q about that minimum, and its Huang–Rhys factor counts the phonons in its relaxation. A barrier on the curves is the least classical energy at which the two states meet, with the carrier at its band's edge. Tunnelling or a crossing off the line can make a real activation energy far lower, and a repulsive centre's field adds to it. Marcus's is (released − λ)²/4λ, for the mean relaxation energy λ, where the two are within twofold. A capture is inverted if it releases more than the final charge's relaxation energy. Light's energies are vertical ones, between the level and that band's edge. They're given where they lie in the gap and both charges keep the carrier on the defect, and don't show that it glows. A width is at half height, for a Gaussian. It takes one vibration along the line for all those in the cell, and so is narrower than they would give wherever soft and stiff ones both take part. A cross-section is for direct capture by many phonons alone, into one final structure, and is the coefficient over √(3kT/m), with the density-of-states mass. It leaves out capture through excited or hydrogen-like states, other vibrations, Auger capture and light, so a real one can be far larger. The carrier is taken to be in its band, though many oxides trap holes by themselves. A host's atom between the sites, with an empty site beside it, has sometimes just swung aside by about 1 Å, with its bonds whole. A small v is a vacancy.", "notes_with_values_in_HSE06_unless_they_name_another_method": ["In this host HSE06 traps a hole with no defect, about 0.35 eV from its band's edge. So a defect binds one only by as much as its level is deeper than that.", "Some of these results are doubtful; see the notes after them."], "band_gap_eV": {"HSE06": 5.62, "DD-r²SCAN": 6.33, "HISS": 6.49, "r²SCAN": 4.47}, "level_above_valence_band_eV": {"HSE06": 1.49, "DD-r²SCAN": 1.59, "HISS": 1.96, "r²SCAN": 0.43}, "distance_between_the_minima_u½Å": {"HSE06": 5.92, "DD-r²SCAN": 6.0, "HISS": 6.18, "r²SCAN": 5.73}, "longest_move_of_an_atom_Å": {"HSE06": 0.83, "DD-r²SCAN": 0.83, "HISS": 0.87, "r²SCAN": 0.8}, "part_of_each_relaxation_energy_from_ions_beyond_the_cell_eV": 0.29, "states": [{"charge": 0, "net_spin_μB": 0, "structure_in_HSE06": "One Ga lies on a 7-fold site of Hf, with 6 O at 1.97 to 2.10 Å. One Y lies on a 7-fold site of Zr, with 8 O at 2.13 to 2.96 Å. Those two atoms are 3.86 Å apart. Of the host's other atoms, these have drawn together: O–O from 2.72 to 1.46 Å. Of the host's other atoms, these have drawn apart: O–Hf from 2.14 to 3.16 Å.", "relaxation_is_a_rough_one_from_an_extended_curve_in": "HSE06", "relaxation_energy_eV": {"HSE06": 2.61, "DD-r²SCAN": 2.58, "HISS": 3.39, "r²SCAN": 1.18}, "phonon_energy_meV": {"HSE06": 64, "DD-r²SCAN": 64, "HISS": 70, "r²SCAN": 58}, "Huang_Rhys_factor": {"HSE06": 40.0, "DD-r²SCAN": 39.0, "HISS": 48.0, "r²SCAN": 19.0}}, {"charge": -1, "net_spin_μB": 1, "structure_in_HSE06": "One Ga lies on a 7-fold site of Hf, with 6 O at 1.98 to 2.06 Å. One Y lies on a 7-fold site of Zr, with 8 O at 2.13 to 3.05 Å. Those two atoms are 3.89 Å apart.", "relaxation_is_a_rough_one_from_an_extended_curve_in": "HSE06, DD-r²SCAN, HISS and r²SCAN", "relaxation_energy_eV": {"HSE06": 4.49, "DD-r²SCAN": 4.68, "HISS": 5.1, "r²SCAN": 4.16}, "phonon_energy_meV": {"HSE06": 30, "DD-r²SCAN": 32, "HISS": 33, "r²SCAN": 29}, "Huang_Rhys_factor": {"HSE06": 140.0, "DD-r²SCAN": 140.0, "HISS": 150.0, "r²SCAN": 140.0}}], "electron_capture": {"reaction": "Ga_Hf–Y_Zr(0) + e⁻ → Ga_Hf–Y_Zr(-1)", "centre": "neutral", "energy_released_eV": {"HSE06": 4.13, "DD-r²SCAN": 4.74, "HISS": 4.54, "r²SCAN": 4.04}, "barrier_rests_on_an_extended_curve_in": "HSE06, DD-r²SCAN, HISS and r²SCAN", "barrier_on_the_curves_eV": {"HSE06": 0.01, "DD-r²SCAN": 0.0, "HISS": 0.02, "r²SCAN": 0.0}, "Marcus's_barrier_eV": {"HSE06": 0.02, "DD-r²SCAN": 0.08, "HISS": 0.0}, "no_cross_section": "No usable electron–phonon coupling was obtained."}, "hole_capture": {"reaction": "Ga_Hf–Y_Zr(-1) + h⁺ → Ga_Hf–Y_Zr(0)", "centre": "attractive", "energy_released_eV": {"HSE06": 1.49, "DD-r²SCAN": 1.59, "HISS": 1.96, "r²SCAN": 0.43}, "Marcus's_barrier_eV": {"HSE06": 0.3, "DD-r²SCAN": 0.29, "HISS": 0.31}, "no_cross_section": "No usable electron–phonon coupling was obtained."}, "agreement_between_methods": {"the_level_lies": {"in the gap's lower half": "HSE06, DD-r²SCAN, HISS and r²SCAN"}, "the_lower_barrier_on_the_curves_is": {"the electron's": "HSE06, DD-r²SCAN, HISS and r²SCAN"}, "the_electron's_capture_is": {"not inverted": "HSE06, HISS and r²SCAN", "inverted": "DD-r²SCAN"}, "the_hole's_capture_is": {"not inverted": "HSE06, DD-r²SCAN, HISS and r²SCAN"}, "range_of_λ_among_the_hybrids_as_percent_of_its_mean": 18}, "atoms_in_HSE06": {"orbital_that_takes_the_carrier": "By Löwdin's projections at x = 0.43 and one k-point, which can make like atoms differ, it has 47% on O6 (mostly p), 36% on O13 (mostly p) and 5% on O3 (mostly p), and 5% on the half of the atoms that is furthest from the defect.", "bonds_and_near_distances_that_change_most_Å_from_0_to_-1": ["O6–O13 1.457 → 2.513", "O13–Hf3 3.159 → 2.232", "Zr1–O6 2.991 → 3.152", "Hf2–O16 2.447 → 2.315", "O15–Hf1 2.095 → 2.219", "Zr1–O14 2.177 → 2.295"], "columns": "atom | place at x = 0, in Å from the defect's middle | move to x = 1, in Å | moments at x = 0 and 1, in μB | Bader charges likewise", "nearest_atoms": ["Ga1 | 0.22 -1.34 1.37 | 0.01 -0.01 0.01 | 0.00 0.01 | 2.04 2.05", "Y1 | -0.22 1.34 -1.37 | -0.01 0.01 -0.02 | 0.00 0.01 | 2.29 2.27", "O1 | 0.58 -0.30 3.00 | 0.00 -0.01 0.03 | 0.00 0.01 | -1.36 -1.35", "O2 | -1.26 -2.28 2.30 | 0.02 -0.02 0.03 | 0.00 0.00 | -1.37 -1.36", "O3 | 1.58 -0.20 0.41 | 0.08 -0.02 0.01 | 0.00 0.07 | -1.37 -1.34", "O4 | 1.34 -2.66 2.46 | 0.01 0.00 0.01 | 0.00 0.00 | -1.37 -1.37", "O5 | 1.01 -2.62 -0.04 | 0.02 0.00 0.00 | 0.00 0.00 | -1.38 -1.38", "O6 | -1.12 0.01 0.48 | 0.23 0.07 0.08 | 0.00 0.76 | -0.73 -0.87", "O7 | 0.64 -0.40 -2.23 | 0.01 0.00 0.00 | 0.00 0.00 | -1.37 -1.38", "O8 | 1.17 2.46 -0.04 | -0.02 -0.01 0.00 | 0.00 0.00 | -1.40 -1.40", "O9 | -2.03 0.30 -2.25 | -0.05 0.03 0.08 | 0.00 0.01 | -1.36 -1.37", "O10 | -1.38 2.80 -2.68 | -0.01 0.01 0.00 | 0.00 0.00 | -1.40 -1.41", "O11 | -1.52 2.73 -0.02 | -0.04 -0.05 -0.01 | 0.00 0.00 | -1.40 -1.40", "O12 | 1.38 2.47 -2.68 | -0.01 -0.01 0.00 | 0.00 0.00 | -1.39 -1.39", "O13 | -2.55 -0.27 0.40 | -0.83 -0.02 0.04 | 0.00 0.10 | -0.75 -1.33", "Hf1 | -2.59 1.58 1.33 | -0.04 -0.16 -0.09 | 0.00 0.00 | 2.73 2.76", "Hf2 | -2.57 -3.65 1.15 | 0.00 0.00 -0.01 | 0.00 0.00 | 2.78 2.78", "Zr1 | -2.84 -1.39 -1.53 | -0.08 0.06 0.12 | 0.00 0.00 | 2.72 2.72", "O14 | -1.31 -2.36 -2.74 | 0.00 0.02 0.03 | 0.00 0.00 | -1.38 -1.39", "O15 | -1.29 2.77 2.47 | -0.02 -0.04 -0.02 | 0.00 0.00 | -1.38 -1.39", "O16 | -4.26 -2.41 -0.12 | 0.01 -0.23 0.02 | 0.00 0.00 | -1.39 -1.38", "Hf3 | -5.38 -1.39 1.25 | 0.16 0.07 -0.07 | 0.00 0.00 | 2.74 2.77"]}, "curves_in_HSE06": {"columns": "x | Q in u½Å | the cell's energy in eV above its own minimum, of Ga_Hf–Y_Zr(0) | of Ga_Hf–Y_Zr(-1). Brackets mark a point that the curve leaves out, as one charge's electrons are changing their state there or before it, and a dash one that wasn't obtained.", "points": ["-0.31 | -1.81 | 2.666 | –", "-0.24 | -1.43 | 1.451 | –", "-0.17 | -1.02 | 0.631 | –", "-0.12 | -0.70 | 0.265 | (4.415)", "0.00 | 0.00 | 0.000 | (3.970)", "0.14 | 0.85 | 0.236 | 2.726", "0.29 | 1.69 | 0.726 | 1.635", "0.43 | 2.54 | 1.258 | 0.939", "0.57 | 3.39 | 1.706 | 0.508", "0.71 | 4.23 | 2.010 | 0.234", "0.86 | 5.08 | 2.168 | 0.065", "1.00 | 5.92 | (2.246) | 0.000", "1.22 | 7.22 | (2.481) | 0.220", "1.35 | 7.98 | (2.865) | 0.652", "1.48 | 8.75 | (3.606) | 1.457", "1.60 | 9.46 | (4.751) | 2.664"]}, "host_crystal": {"primitive_cell_Å": ["0.0000 5.0511 0.0000", "-0.0077 0.0000 5.0781", "5.2654 0.0000 -0.0080"], "supercell_matrix": [[-2, 1, -1], [1, -2, -1], [-1, -2, 1]], "nearest_image_Å": 12.5, "means_over_directions_in_r²SCAN": {"optical_permittivity": 4.88, "static_permittivity": 23.6, "mean_longitudinal_optical_phonon_meV": 83}, "masses_of_one_band_and_valley_in_HSE06": {"electron": {"density_of_states": 1.8, "harmonic_mean": 1.8}, "hole": {"density_of_states": 2.5, "harmonic_mean": 1.7}}}, "notes_on_the_results": {"notes_with_values_in_HSE06_unless_they_name_another_method": ["This Ga_Hf–Y_Zr(0) lies 0.19 eV above the lowest that was found at that charge, and so is metastable. The level between the two charges' lowest states is at 1.68 eV from the valence band's edge.", "At the other charge's structure Ga_Hf–Y_Zr(0) has a lower electronic state than the one whose values are given: by 0.96 eV in DD-r²SCAN (net spin 2 μB), 1.22 eV in HISS (net spin 2 μB) and 0.40 eV in r²SCAN (net spin 2 μB).", "Ga_Hf–Y_Zr(-1) is never the lowest charge (a negative U), by at least 0.29 eV: 0 and -2 are equal at 1.39 eV from the valence band's edge.", "In HSE06, DD-r²SCAN and HISS an atom moves by over 0.6 Å, so one straight vibration describes the change only roughly.", "In r²SCAN the relaxation energy of Ga_Hf–Y_Zr(0) is from a calculated point that the curves leave out, where the carrier has partly spread. The extended curve passes above it, at 1.43 eV, since the spreading lowers that point and the extension can overshoot.", "In r²SCAN a curve has a hump between the minima, so the straight line is a poor path, and its barriers, phonon energies and cross-sections may be far off."]}, "run_times": ["HSE06 relaxation and search for lower electronic states in our DFT code, 4 runs (144 atoms): 29 to 61 s each on one H100.", "HSE06 in our DFT code: both charges' relaxations, the points of both curves, and the searches for lower electronic states (144 atoms): 377 s on one H100.", "HSE06 relaxation of the perfect supercell, and band edges in the primitive cell, in our DFT code (144 atoms): 24 s on one H200.", "DD-r²SCAN in our DFT code: both charges' relaxations, the points of both curves, and the searches for lower electronic states (144 atoms): 368 s on one H100.", "DD-r²SCAN relaxation of the perfect supercell, and band edges in the primitive cell, in our DFT code (144 atoms): 24 s on one H200.", "HISS in our DFT code: both charges' relaxations, the points of both curves, and the searches for lower electronic states (144 atoms): 472 s on one H100.", "HISS relaxation of the perfect supercell, and band edges in the primitive cell, in our DFT code (144 atoms): 34 s on one H200.", "r²SCAN in our DFT code: both charges' relaxations, the points of both curves, and the searches for lower electronic states (144 atoms): 1,052 s on 32 vCPUs (Intel Xeon 6975P-C).", "r²SCAN relaxation of the perfect supercell, and band edges in the primitive cell, in our DFT code (144 atoms): 17 s on 32 vCPUs (AMD EPYC)."]}